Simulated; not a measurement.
{"formula": "AgSiTeO6", "space_group": "C2/c", "property": "Bader charges", "method": {"name": "r²SCAN, with Bader's analysis of the density", "program": "our DFT code", "known_error": "In our tests on over 100 crystals, our DFT code's and VASP's mean charges of an element differed by 0.01 e in the median, and by about 0.3 e at most, in perchlorates, where our DFT code's match a calculation with all the electrons."}, "notes": ["Sites are numbered by element in the order of the structure's list, and are given only where an element's atoms differ by 0.05 e or more.", "A Bader charge is not an oxidation state: in a salt it's usually smaller, and in an alloy it also counts how the atoms share the space.", "Our own script averages the atoms' charges, and gives any maximum of the density on a bond between two like atoms of a non-metal or metalloid to those atoms.", "The values leave out spin–orbit coupling.", "The remaining notes are on the crystal's structure and ground state.", "r²SCAN can choose the wrong magnetic order, or give one to a crystal that really has none."], "caution": "The crystal's structure or ground state is in some doubt; see the notes after the results.", "values": {"mean_charges_e": {"Ag": 1.16, "Si": 3.32, "Te": 3.44, "O": -1.32}, "charges_of_unlike_sites_e": {"O1": -1.3, "O2": -1.3, "O3": -1.35}, "mean_basin_volumes_Å3": {"Ag": 15.3, "Si": 2.6, "Te": 8.6, "O": 12.6}}, "structure": {"cell": {"a": 4.928, "b": 8.588, "c": 9.678, "beta": 93.06}, "sites": [["Ag", "4a", 0, 0, 0], ["Si", "4e", 0, 0.3031, 0.25], ["Te", "4e", 0, 0.6387, 0.25], ["O", "8f", 0.1368, 0.4622, 0.3555], ["O", "8f", 0.1818, 0.1618, 0.3582], ["O", "8f", 0.216, 0.213, 0.8521]], "relaxed_in": "r²SCAN", "starting_structure": "a calculated one from the Alexandria database"}, "ground_state": {"method": "r²SCAN", "program": "our DFT code", "energy_above_hull_meV_per_atom": 69, "magnetic_order": "antiferromagnetic", "kind_of_order_is_decided_in_this_method": false}, "notes_on_the_results": {"notes": ["The remaining notes are on the crystal's structure and ground state.", "The crystal's relaxation began in space group P-31c with 18 atoms in the primitive cell, and didn't keep that symmetry.", "The magnetic order is undecided, since the states that were compared may fill their orbitals differently.", "Against the structure on which the magnetic orders were first compared, the lowest one's relaxation strains the crystal by up to 3.0% and shifts atoms by up to 0.28 Å.", "Without a U, the gap in r²SCAN of a compound with moments on an open d shell can be several times too narrow."]}, "run_times": {"this_property": ["Our DFT code, r²SCAN single point with Bader charges (36 atoms, 384 k-points, spin-polarised): 3.0 min on 16 vCPUs (AMD EPYC)."]}}